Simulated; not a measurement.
{"formula": "C14H16O2Pd", "space_group": "C222_1", "property": "band gap", "method": {"name": "HSE06, without phonons or spin–orbit coupling, but for the values that name the coupling", "program": "dft", "known_error": ""}, "notes": ["If this gap lies between the filled and the empty d levels of Pd, excitations within that shell can absorb light far below it.", "HSE06's band edges were sought on its k-mesh, at points where the ground state's bands lie at or near their edges, and where its own levels pointed to a narrower gap. So a place that symmetry doesn't fix is usually taken from those bands, and is only rough.", "Coordinates of k are in the reciprocal axes of the conventional cell."], "values": {"band_gap_eV": 2.99, "gap_type": "indirect, but nearly direct", "valence_top_at": "near k = (0, 0.67, 0)", "conduction_bottom_at": "Γ", "least_direct_gap_eV": 3.01, "least_direct_gap_at": "near k = (0.02, 0.36, 0)", "band_gap_with_spin_orbit_eV": 2.99}, "structure": {"cell": {"a": 6.789, "b": 15.798, "c": 10.611}, "sites": [["Pd", "4b", 0, 0.1744, 0.25], ["H", "8c", 0.1104, 0.0525, 0.8108], ["H", "8c", 0.1109, 0.4337, 0.8279], ["H", "8c", 0.1583, 0.1235, 0.4654], ["H", "8c", 0.1614, 0.4866, 0.3578], ["H", "8c", 0.1807, 0.215, 0.6339], ["H", "8c", 0.1847, 0.2149, 0.8704], ["H", "8c", 0.1954, 0.1098, 0.0541], ["H", "8c", 0.2153, 0.472, 0.1163], ["C", "8c", 0.002, 0.3025, 0.1117], ["C", "8c", 0.1002, 0.0826, 0.3919], ["C", "8c", 0.1025, 0.074, 0.1184], ["C", "8c", 0.1808, 0.2927, 0.3162], ["C", "8c", 0.1829, 0.2927, 0.186], ["C", "8c", 0.2028, 0.0039, 0.1912], ["C", "8c", 0.2464, 0.471, 0.8275], ["O", "8c", 0.0034, 0.313, 0.9954]], "relaxed_in": "r²SCAN+rVV10", "starting_structure": "a measured one from the Crystallography Open Database"}, "ground_state": {"method": "r²SCAN+rVV10", "program": "dft", "energy_above_hull_meV_per_atom": 212, "band_gap_eV": 2.32, "magnetic_order": "none"}, "notes_on_the_results": {"notes": ["At their nearest, the two edges' k-points lie 0.27 Å⁻¹ apart.", "Spin–orbit coupling doesn't change the gap in r²SCAN on this structure, and so is taken not to change HSE06's.", "The remaining notes are on the crystal's structure and ground state.", "Its volume ends 5% smaller than in the measured structure from which it began. The calculation leaves out thermal and zero-point expansion.", "The crystal's relaxation began in space group P2_1 with 66 atoms in the primitive cell, and ended within 0.03 Å of the higher symmetry of space group C222_1."]}, "run_times": {"this_property": ["HSE06 single point with band energies (66 atoms, 24 k-points, bands at 6 k-points): 66 s on 32 vCPUs (Intel Xeon).", "r²SCAN single point, 2 runs (66 atoms): 7 s (20 k-points) and 41 s (72 k-points) on 16 vCPUs.", "r²SCAN single point with band energies, 3 runs (66 atoms, 20 k-points): from 23 s (bands at 20 k-points) to 41 s (bands at 75 k-points) on 16 vCPUs (Intel Xeon), summing to 88 s.", "r²SCAN+SOC single point with band energies (66 atoms, 20 k-points, with a search for the band edges over many further k-points): 85 s on 16 vCPUs (AMD EPYC).", "Together these used 94 vCPU-minutes.", "Of these, the runs added for a study of the band edges with spin–orbit coupling (methods run: r²SCAN, r²SCAN+SOC) used 59 vCPU-minutes.", "A calculation may also rest on runs that weren't added for it."]}}